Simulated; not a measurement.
{"formula": "Na3SbTe3", "space_group": "P2_13", "property": "orbital make-up of the electronic states", "method": {"name": "r²SCAN+rVV10, with Löwdin's projections of the states", "program": "our DFT code", "known_error": "In our tests on 61 crystals, our DFT code and VASP agreed within 0.05 eV on a centre and 1 point on a share nine times in ten, but another choice of orbitals often changes a share by 10 to 60% of itself, and typically moves a centre by 0.1 eV, or by 0.3 for an early metal's d and 0.7 for a metal's p."}, "notes": ["Our DFT code projects the states on free atoms' orbitals, made orthogonal by Löwdin's method, and our own script averages over energy, so counts and shares are approximate.", "A shell's centre is the mean energy of the middle 80% of its filled states, over all its element's atoms, and its marks are the means around their 10% and 90% points. Its count includes its share of the bonds, so a formally empty shell has one too.", "Energies are from the valence-band top, and states are counted down to −17 eV. A shell may have gaps between its marks, so its centre is a mean and needn't be a level. Weight in a distant band can pull a mark far out, and the centre too.", "The shares of the highest filled and the lowest empty state are means over any states that are degenerate with them. Those within 0.3 eV can differ, since a flatter band nearby can outweigh that state.", "The rest of the states lies in shells that aren't named, such as most elements' outer s, or in no orbital, as between the atoms. Most metals' empty p shells aren't projected on, so their neighbours' counts and shares take in part of that weight.", "These states are calculated without spin–orbit coupling, which would split Sb 5p and Te 5p.", "The remaining notes are on the crystal's structure and ground state.", "The gap in r²SCAN+rVV10 is typically 20 to 30% too narrow, by our tests.", "With spin–orbit coupling a gap in r²SCAN+rVV10 is usually too narrow, so it needn't be nearer the real one than the gap without."], "caution": "The crystal's structure or ground state is in some doubt; see the notes after the results.", "structure": {"cell": {"a": 9.531}, "sites": [["Na", "4a", 0.068, 0.068, 0.068], ["Na", "4a", 0.5781, 0.5781, 0.5781], ["Na", "4a", 0.8376, 0.8376, 0.8376], ["Sb", "4a", 0.288, 0.288, 0.288], ["Te", "12b", 0.0079, 0.2468, 0.3695]], "relaxed_in": "r²SCAN+rVV10", "starting_structure": "a calculated one from the Materials Project"}, "values": {"filled_shells": {"Sb 5s": {"electrons_per_atom": 1.8, "centre_eV": -8.62, "lower_mark_eV": -11.4, "upper_mark_eV": -2.9}, "Sb 5p": {"electrons_per_atom": 2.9, "centre_eV": null, "lower_mark_eV": null, "upper_mark_eV": -0.9}, "Te 5s": {"electrons_per_atom": 1.8, "centre_eV": -9.95, "lower_mark_eV": -11.4, "upper_mark_eV": -6.9}, "Te 5p": {"electrons_per_atom": 4.8, "centre_eV": -1.32, "lower_mark_eV": -3.2, "upper_mark_eV": -0.1}}, "shares_within_0.3_eV_of_the_valence_band_top_percent": {"Te 5p": 90, "Sb 5p": 5, "Sb 5s": 3, "the rest": 3}, "shares_within_0.3_eV_of_the_conduction_band_bottom_percent": {"Sb 5p": 42, "Te 5p": 35, "Sb 5s": 4, "Te 5s": 4, "the rest": 14}, "shares_of_the_highest_filled_state_percent": {"Te 5p": 89, "Sb 5p": 5, "Sb 5s": 4, "the rest": 2}, "shares_of_the_lowest_empty_state_percent": {"Sb 5p": 45, "Te 5p": 31, "Te 5s": 4, "Sb 5s": 3, "the rest": 17}}, "ground_state": {"method": "r²SCAN+rVV10", "program": "our DFT code", "energy_above_hull_meV_per_atom": 9, "magnetic_order": "none"}, "notes_on_the_results": {"notes": ["Part of Sb 5p lies far down, among the s bands, which pull its lower mark down to −8.1 eV, and can pull its centre too, which comes out at −3.04 eV, so neither is given as a value.", "The remaining notes are on the crystal's structure and ground state.", "The ground state's band edges weren't searched for again with spin–orbit coupling, so its gap with that may be too wide."]}, "run_times": {"this_property": ["Our DFT code, r²SCAN+rVV10 single point with density of states (28 atoms, 3×3×3 k-mesh, 6×6×6 k-mesh for the density of states): 1.7 min on 16 vCPUs (AMD EPYC)."]}}